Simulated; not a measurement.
{"formula": "La4RuCu3", "space_group": "P4/mmm", "property": "optical response and colour of a metal", "method": {"name": "r²SCAN", "program": "dft", "known_error": "In our tests on 21 metals, its reflectance near 633 nm missed the measured one by 4 percentage points in the median, but by 19 to 28 in copper, TiN and AuAl₂, and in an earlier test by 38 in VN."}, "notes": ["The spectrum is that of independent particles, without local fields or spin–orbit coupling. The free electrons' damping isn't calculated, but taken as 0.1 eV. The transitions between bands are smeared by 0.1 eV, and their lifetimes, which would smooth peaks and dips, are left out.", "A reflectance is a flat surface's at normal incidence, and the colour is that of its mirror reflection in daylight. They and ε are means over polarisations. The film is free-standing and has that mean ε, and the sunlight is AM1.5G. The sphere is far smaller than the wavelength, and a value for a range is a mean over photon energy. The dip is the lowest clear local minimum from 390 to 750 nm, and its place is only rough.", "r²SCAN puts the filled d bands of Cu too high, so any transitions from them begin too low, in a true metal by some tenths of an eV. r²SCAN misplaces the f levels of La, so the transitions from or to them are unreliable.", "The lowest plasmon is taken as the first energy at which ε₁ rises through zero with an ε₂ under 2, or under 5 if that zero is sharp. The strongest peak of energy loss can lie far higher. Over 8 eV ε₁ often grazes zero, so the plasmon can be many eV wide, and another zero could have counted. Its energy hasn't been tested against measurement."], "structure": {"cell": {"a": 3.59, "c": 14.79}, "sites": [["La", "2g", 0, 0, 0.1179], ["La", "2g", 0, 0, 0.3727], ["Ru", "1c", 0.5, 0.5, 0], ["Cu", "1d", 0.5, 0.5, 0.5], ["Cu", "2h", 0.5, 0.5, 0.2524]], "relaxed_in": "r²SCAN", "starting_structure": "a guess, made by putting other elements into a known structure and scaling its cell"}, "values": {"unscreened_plasma_energy_of_free_electrons_eV": 4.13, "least_unscreened_plasma_energy_over_polarisations_eV": 3.26, "polarisation_of_plasmon_and_onset": "across c", "lowest_plasmon_eV": 10.7, "interband_onset_eV": null, "reflectance_percent": {"450 nm": 48, "550 nm": 52, "633 nm": 53, "650 nm": 52}, "permittivity_at_633_nm": {"ε1": 0.76, "ε2": 19}, "dip_in_reflectance": {"wavelength_nm": 740, "reflectance_percent": 48}, "interband_ε2": {"0.5 eV": 80, "0.75 eV": 56, "1 eV": 28, "1.25 eV": 16, "1.5 eV": 14, "2 eV": 19, "3 eV": 13, "5 eV": 8.0}, "colour_CIELAB": {"L*": 78, "a*": -3, "b*": 4, "C*": 4}, "sunlight_absorbed_by_an_opaque_piece_percent": 41, "daylight_through_a_10_nm_film_percent": 25, "width_of_hyperbolic_range_eV": 0.0, "absorption_of_a_small_sphere_in_water_um2_per_um3": {"400 to 700 nm": 17, "700 to 1350 nm": 7.2}, "mean_interband_ε2_from_800_to_2500_nm": 36}, "ground_state": {"method": "r²SCAN", "program": "dft", "energy_above_hull_meV_per_atom": 113, "magnetic_order": "none"}, "notes_on_the_results": {"notes": ["The free electrons' plasma energy is 4.13 eV (4.5 across c and 3.3 along c). The plasmon is given for light polarised across c, where the crystal conducts best. That polarisation's ε₁ first rises through zero at 1.68 eV, but with an ε₂ of 15 that is too damped to count as a plasmon. The lowest zero that is sharp, or has little loss, is the plasmon at 10.70 eV.", "Up to 8 eV, the mean ε₂ of the transitions between bands has a local peak of 19 at 2.0 eV. For light polarised across c, the ε₂ of the transitions between bands is already over 1 at 0.3 eV, the lowest energy that is looked at, so no onset is given. A clear window, in which it stays under 1 just above the plasmon, is looked for only where the plasmon lies under 5 eV.", "At 633 nm, by axis, ε is −0.58 + 17i across c and 3.4 + 24i along c. Depending on the polarisation, it reflects 52% across c and 55% along c, a contrast of 3 points.", "The absorption of a small sphere of it in water has no strong, clear peak between 0.5 and 5 eV, but rises to 65 μm² per μm³ by 5 eV. The sphere's plasmon needs ε₁ near −3.5 and a small ε₂.", "From 1.37 eV to 1.67 eV, ε₁ is negative for one polarisation and positive for another, and that is the widest of several such stretches. But to count as hyperbolic it has to be larger in size than ε₂ in both, and no such range is 0.05 eV wide. Within that stretch it comes nearest at 1.57 eV, where ε is −2.7 + 14i across c and 3.4 + 16i along c."]}, "run_times": {"this_property": ["r²SCAN single point with independent-particle optics (8 atoms, 288 k-points, 168 bands, k·p interpolation between the k-points): 1.8 min on 4 vCPUs (Intel Xeon)."]}}